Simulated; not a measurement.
{"formula": "WPO5", "space_group": "P2_12_12_1", "property": "relaxed structure and formation energy", "method": {"name": "r²SCAN+U (U = 3 eV on W)", "program": "dft", "known_error": "On oxides and halides with a U in our tests, it missed measured formation enthalpies by 0.03 eV per atom and volumes by 1% on average. Its competing phases and elements may have used one too. Put on one zero, their energies agreed within 0.13 meV per atom in nine of ten, but about one magnetic run in fifty ended in another state."}, "notes": ["A learned potential took the relaxation's first steps, and DFT finished it. No distortion of lower symmetry was looked for, except any that an order of spins or orbitals brings, so the crystal may be unstable against one.", "The values with spin–orbit coupling rest on a further run, with no atom moved and the spins started along c. All the others leave it out.", "The hull is built from a list of measured and predicted phases of these elements, in the same method. Most of those were relaxed by a learned potential and then loosely by DFT, which in a few left the potential's cell as it was.", "The energies of the metals with a U, and of O₂, F₂ and Cl₂, each have a shift that is fitted to measured formation enthalpies.", "A label such as W1 counts that element's sites, in the structure's order.", "The formation energy is relative to W's fitted energy, black P (measured enthalpies usually start from red P or else from white P, which lies higher) and O₂'s fitted energy.", "A real form can lie above another if it is made at high pressure or temperature. DFT can also misrank two forms, as r²SCAN puts rutile above anatase, and hcp Co above bcc.", "The formation energy isn't corrected for spin–orbit coupling.", "The gap in r²SCAN+U may be too narrow, but a U on Mo or W can also open a gap in a crystal that is really a metal.", "The magnetic orders were compared without spin–orbit coupling, which is strong on W, and can change which is lowest.", "r²SCAN+U can choose the wrong magnetic order, or give one to a crystal that really has none.", "A U can give moments to a compound with one d electron that really has none, as it does the metal SrVO₃, and VO₂, whose ions really pair.", "With a U, an order of the d orbitals can distort a crystal far more than it really does."], "caution": "Some of these results are doubtful; see the notes after them.", "values": {"formation_energy_eV_per_atom": -2.311, "energy_above_hull_meV_per_atom": 18, "band_gap_eV": 1.02, "gap_is_direct": false, "least_direct_gap_eV": 1.03, "density_g_per_cm3": 4.61, "volume_Å3_per_atom": 15.17, "magnetic_order": "ferromagnetic", "kind_of_order_is_decided_in_this_method": false, "net_moment_μB_per_formula_unit": 1.0, "band_gap_with_spin_orbit_eV": 0.92, "dimensions_of_bonding": 3, "is_polar": false, "nearest_neighbours_Å": {"P–O": 1.5, "W–O": 1.81}, "neighbours": {"W1": "6 O at 1.87 to 2.06 Å [WO₆ octahedron, uneven bonds, angles 86 to 95°]", "W2": "6 O at 1.81 to 2.07 Å [WO₆ octahedron, uneven bonds, angles 85 to 94°]", "P1 and P2": "4 O at 1.50 to 1.60 Å", "O1, O2 and O10": "2 W at 1.81 to 1.94 Å (155 to 167° apart)", "O3, O4, O5, O6, O7 and O8": "1 P at 1.50 to 1.52 Å and 1 W at 2.01 to 2.07 Å (P–O–W 140 to 176°)", "O9": "2 P at 1.59 and 1.60 Å (132° apart)"}, "shortest_distances_of_other_pairs_Å": {"W–W": 3.67}, "lowest_mixture_of_other_formulas": [{"formula": "W2(PO4)3", "space_group": "R-3", "share_of_atoms": 0.607, "formation_energy_eV_per_atom": -2.326, "structure_is_from": "the Materials Project"}, {"formula": "W2O4(PO4)", "space_group": "P2_12_12_1", "share_of_atoms": 0.393, "formation_energy_eV_per_atom": -2.293, "structure_is_from": "the Materials Project"}], "energy_above_that_mixture_meV_per_atom": 2}, "measured": ["Measured at an unlisted temperature, in space group Pnma: a = 5.289 Å, b = 12.339 Å and c = 13.032 Å (Leclaire et al., Journal of Solid State Chemistry 155, 112, 2000; COD 1526834). The relaxed volume is 0.1% smaller. The relaxed crystal is less symmetric than the measured one: its cell's shape differs by strains of up to 0.2%, and its atoms are displaced by up to 0.17 Å.", "Measured on PWO5 (Pna21): volume 13.67 Å³/atom (diffraction)."], "structure": {"cell": {"a": 5.285, "b": 12.313, "c": 13.058}, "sites": [["W", "4a", 0.2437, 0.1003, 0.3998], ["W", "4a", 0.2467, 0.4016, 0.4044], ["P", "4a", 0.2261, 0.3684, 0.7699], ["P", "4a", 0.2326, 0.1313, 0.7698], ["O", "4a", 0.0263, 0.0784, 0.5182], ["O", "4a", 0.027, 0.4207, 0.5109], ["O", "4a", 0.0289, 0.6194, 0.7763], ["O", "4a", 0.042, 0.8795, 0.7697], ["O", "4a", 0.0561, 0.881, 0.1931], ["O", "4a", 0.0774, 0.6192, 0.1875], ["O", "4a", 0.2281, 0.5583, 0.3618], ["O", "4a", 0.2325, 0.942, 0.3624], ["O", "4a", 0.248, 0.7501, 0.3184], ["O", "4a", 0.2493, 0.2505, 0.4188]], "relaxed_in": "r²SCAN+U (U = 3 eV on W)", "before_relaxation": {"source": "a measured one from the Crystallography Open Database", "space_group": "Pnma", "cell": {"a": 5.289, "b": 12.339, "c": 13.032}, "sites": [["W", "8d", 0.244, 0.1002, 0.1526], ["P", "8d", 0.2329, 0.1305, 0.524], ["O", "4c", 0.248, 0.25, 0.1685], ["O", "4c", 0.251, 0.25, 0.5666], ["O", "8d", 0.0162, 0.081, 0.2602], ["O", "8d", 0.0249, 0.6188, 0.5276], ["O", "8d", 0.0541, 0.6152, 0.9453], ["O", "8d", 0.238, 0.5607, 0.1155]]}}, "notes_on_the_results": {"notes": ["Its formula gives only the ratio of its atoms. Judged by their distances, some form P2O7 groups.", "The crystal's relaxation began in space group Pnma with 56 atoms in the primitive cell, and didn't keep that symmetry.", "Through its 6 O, each W shares corners with 3 W (W–O–W 155 to 167°) and 3 P. Through its 4 O, each P shares corners with 3 W and 1 P (P–O–P 132°).", "The crystal lies 18 meV per atom above another structure of this formula, one from the Materials Project in space group P2_12_12_1 too but with its atoms arranged differently. That structure has a formation energy of −2.329 eV per atom and 13.8 Å³ per atom, and is listed with 28 atoms in its primitive cell. On its own mesh of k-points, that structure's gap is 1.0 eV in r²SCAN+U (a full calculation may find another magnetic order, and a gap that differs by about 1 eV).", "The magnetic order is undecided, since the lowest states are too close to rank with confidence.", "Occupations of the d shells' natural orbitals, out of 1 for each spin, with U = 3 eV on W: W1, majority 0.91, 0.54, 0.49, 0.34, 0.32 and minority 0.32, 0.30, 0.20, 0.19, 0.16; W2, majority 0.58, 0.50, 0.44, 0.36, 0.35 and minority 0.35, 0.34, 0.26, 0.25, 0.23.", "The electrons with a U may settle in several states, and this is the lowest that a search found in this cell. The orbitals with a U have less symmetry than the starting structure, and the atoms were free to follow.", "The band gap is indirect, from a point near k = (0.48, 0.06, 0.06) to a point near k = (0.41, 0.03, 0.05). At their nearest, the two edges' k-points lie 0.08 Å⁻¹ apart. Both edges of the gap belong to the majority spin. The least direct gap within one spin lies at a point near k = (0.45, 0.02, 0.01). Here k is in the reciprocal axes of the conventional cell."]}, "run_times": {"relaxation_and_ground_state": ["The learned potential PET-MAD, first guess at the structure, which DFT may not use (56 atoms): 18 s on 4 vCPUs (AMD EPYC).", "r²SCAN+U single point, 33 runs (spin-polarised): from 21 s (56 atoms, 8 k-points, light settings) to 2.5 min (56 atoms, 63 k-points) on 16 vCPUs (AMD EPYC), summing to 29 min.", "r²SCAN+U single point (56 atoms, 12 k-points, light settings): 55 s on 4 vCPUs (AMD EPYC).", "r²SCAN+U search for the lowest filling of the orbitals, 2 runs (56 atoms, 4 k-points, spin-polarised, light settings): 11 min each on 16 vCPUs (AMD EPYC).", "r²SCAN+U search for the lowest filling of the orbitals (56 atoms, 4 k-points, spin-polarised, light settings): 2.0 min on 4 vCPUs (AMD EPYC).", "r²SCAN+U relaxation, 9 runs (56 atoms): from 45 s (12 k-points, spin-polarised, 2 steps) to 10 min (24 k-points, spin-polarised, 8 steps) on 16 vCPUs (AMD EPYC), summing to 32 min.", "r²SCAN+U single point, 29 runs (spin-polarised, light settings): from 96 s to 4.2 min (both of those: 56 atoms, 12 k-points) on 16 vCPUs (AMD EPYC), summing to 77 min.", "r²SCAN+U single point with band energies, 4 runs (56 atoms, spin-polarised): from 54 s (8 k-points, bands at 17 k-points) to 3.3 min (63 k-points, bands at 51 k-points) on 16 vCPUs (AMD EPYC), summing to 9.0 min.", "r²SCAN+U+SOC single point with band energies (56 atoms, 8 k-points, bands at 17 k-points): 10 min on 32 vCPUs (AMD EPYC).", "Together these used 51 vCPU-hours."]}}